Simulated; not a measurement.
{"formula": "LaYO3", "space_group": "Imma", "property": "Seebeck coefficient against doping and temperature", "of": {"carriers": "holes"}, "method": {"name": "Boltzmann equation at a constant relaxation time, on r²SCAN's bands with spin–orbit coupling", "program": "The DFT code and BoltzTraP2 26.3.1", "known_error": "In our only tests with gaps over 1 eV in r²SCAN, on three oxides and TiCoSb, whose gaps reach 2.2 eV, it fell short of all 14 measured coefficients, typically by a third."}, "notes": ["BoltzTraP2 interpolated the bands from 138 k-points that symmetry leaves distinct, and misses further points near the edges by about 2 meV.", "Each mass is that of one parabolic band with as many holes and the same conductivity or Seebeck coefficient.", "The values without an axis are for grains of all orientations side by side.", "While one sign of carrier conducts, the coefficient depends on how the relaxation time changes with energy, and not on its length. The second set of values has scattering in proportion to the density of states, which in doped crystals missed measurements by more, nearly always falling short, and sometimes had the wrong sign.", "Doping only moves the Fermi level in the static crystal's bands, which is crude at 10²¹ per cm³. Phonon drag and polarons are left out, and whether the crystal can be so doped or so heated isn't calculated.", "The remaining notes are on the crystal's structure and ground state.", "The gap in r²SCAN is typically 20 to 30% too narrow, by our tests."], "caution": "Some of these results are doubtful; see the notes after them.", "structure": {"cell": {"a": 6.009, "b": 8.673, "c": 5.939}, "sites": [["La", "4e", 0, 0.25, 0.47], ["Y", "4a", 0, 0, 0], ["O", "4e", 0, 0.25, 0.8606], ["O", "8g", 0.25, 0.0808, 0.25]], "relaxed_in": "r²SCAN", "starting_structure": "a calculated one from the Alexandria database"}, "values": {"net_doping_per_cm3": [1e+18, 1e+19, 1e+20, 1e+21], "seebeck_coefficient_microvolt_per_K": {"300 K": [562, 366, 193, 108], "600 K": [732, 534, 343, 182], "900 K": [818, 620, 423, 238]}, "seebeck_coefficient_with_scattering_by_density_of_states_microvolt_per_K": {"300 K": [479, 283, 104, -24], "600 K": [608, 410, 216, 47], "900 K": [693, 495, 298, 113]}, "seebeck_coefficient_by_axis_microvolt_per_K": {"a": {"300 K": [556, 360, 184, 89], "600 K": [709, 512, 319, 157], "900 K": [790, 591, 395, 209]}, "b": {"300 K": [579, 384, 216, 138], "600 K": [767, 570, 377, 210], "900 K": [850, 652, 455, 267]}, "c": {"300 K": [566, 370, 200, 124], "600 K": [753, 555, 364, 203], "900 K": [839, 641, 444, 258]}}, "conductivity_over_relaxation_time_1e18_per_ohm_m_s": {"300 K": [0.019, 0.19, 1.7, 11], "600 K": [0.01, 0.1, 1.0, 7.8], "900 K": [0.0065, 0.065, 0.64, 5.7]}, "conductivity_over_relaxation_time_by_axis_1e18_per_ohm_m_s": {"a": {"300 K": [0.034, 0.34, 3.1, 17], "600 K": [0.017, 0.17, 1.6, 11], "900 K": [0.0092, 0.092, 0.9, 7.6]}, "b": {"300 K": [0.0073, 0.072, 0.69, 5.8], "600 K": [0.005, 0.05, 0.49, 4.3], "900 K": [0.0037, 0.037, 0.37, 3.4]}, "c": {"300 K": [0.016, 0.16, 1.4, 11], "600 K": [0.0096, 0.096, 0.93, 7.8], "900 K": [0.0066, 0.066, 0.66, 6.0]}}, "fermi_level_below_the_valence_band_top_eV": {"300 K": [-0.1, -0.04, 0.03, 0.13], "600 K": [-0.3, -0.18, -0.06, 0.08], "900 K": [-0.53, -0.36, -0.18, 0.01]}, "conductivity_mass_in_electron_masses": {"300 K": [1.5, 1.5, 1.6, 2.5], "600 K": [2.7, 2.7, 2.8, 3.6], "900 K": [4.3, 4.3, 4.4, 5.0]}, "seebeck_mass_in_electron_masses": {"300 K": [1.7, 1.7, 1.9, 4.0], "600 K": [3.2, 3.2, 3.3, 4.1], "900 K": [4.1, 4.1, 4.2, 4.4]}, "highest_power_factor_over_relaxation_time_1e10_W_per_m_K2_s": {"300 K": 13, "600 K": 26, "900 K": 32}, "doping_at_that_power_factor_per_cm3": {"300 K": 1e+21, "600 K": 1e+21, "900 K": 1e+21}, "seebeck_coefficient_at_that_power_factor_microvolt_per_K": {"300 K": 108, "600 K": 182, "900 K": 238}, "gap_of_these_bands_eV": 4.34}, "ground_state": {"method": "r²SCAN", "program": "dft", "energy_above_hull_meV_per_atom": 53, "magnetic_order": "none"}, "notes_on_the_results": {"notes": ["The bands have a gap of 4.34 eV, against a gap of 4.34 eV without spin–orbit coupling. r²SCAN puts empty f bands too low and filled ones too high, so these results would be unreliable if the narrow f bands of La lay near a band edge, which this calculation doesn't tell.", "Within 0.3 eV of their top, the valence bands have maxima at Γ (one valley), at the zone-boundary point k = (0.5, 0, 0.5) (2 valleys, 0.12 eV lower), at the zone-boundary point k = (0, 0.5, 0.5) (2 valleys, 0.14 eV lower), at a point near k = (0, 0.3, 0.37) (4 valleys, 0.22 eV lower) and further off at other points. Here k is in the reciprocal axes of the conventional cell. Valleys with a barrier of under 15 meV between them count as one.", "The highest power factor is sought among the dopings of 10¹⁷ to 10²¹ per cm³ that give the coefficient the carriers' own sign, and leave the Fermi level within 0.5 eV of the gap. At 300, 600 and 900 K it is still rising at one of those limits.", "The remaining notes are on the crystal's structure and ground state.", "Another structure of this formula, one from the Materials Project in space group Pnma, lies 37 meV per atom below the crystal."]}, "run_times": {"this_property": ["r²SCAN+SOC single point with band energies, 3 runs (10 atoms, 72 k-points): from 10 s (bands at 48 k-points) to 12 s (bands at 87 k-points) on 16 vCPUs (AMD EPYC), summing to 32 s.", "BoltzTraP2, band interpolation and Boltzmann transport (10 atoms, 18 bands, 138 irreducible k-points): 11 s on 4 vCPUs (AMD EPYC).", "BoltzTraP2, band interpolation and search for valleys (10 atoms, 18 bands, 138 irreducible k-points): 3 s on 4 vCPUs (AMD EPYC).", "Together these used 9.5 vCPU-minutes."]}}